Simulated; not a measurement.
{"formula": "CoB2O4", "space_group": "C2/c", "property": "band gap and magnetic moments under pressure", "method": {"name": "r²SCAN+U (U = 2.3 eV on Co), from cells of slightly less and more volume with the shape and atoms relaxed, at 0 K", "program": "dft", "known_error": "In our tests of r²SCAN on nine mostly stiff crystals without moments, the gap's dE/d ln V was on average 1.0 eV from the measured one and its dE/dP 7 meV per GPa, though a soft crystal's error per GPa can be many times that, and those tests say nothing of a magnet's slopes."}, "notes": ["The remaining notes are on the crystal's structure and ground state.", "In our tests on oxides, the gap in r²SCAN with a U missed measured ones by 0.5 eV on average, and was about as often too wide as too narrow.", "r²SCAN+U can choose the wrong magnetic order, or give one to a crystal that really has none."], "structure": {"cell": {"a": 9.354, "b": 5.616, "c": 4.429, "beta": 108.42}, "sites": [["Co", "4e", 0, 0.1568, 0.25], ["B", "8f", 0.1865, 0.3922, 0.875], ["O", "8f", 0.139, 0.4131, 0.533], ["O", "8f", 0.1448, 0.1527, 0.9781]], "relaxed_in": "r²SCAN+U (U = 2.3 eV on Co)", "starting_structure": "a calculated one from the Materials Project"}, "values": {"gap_slope_with_pressure_meV_per_GPa": -17.2, "gap_slope_with_log_volume_eV": 3.26, "least_direct_gap_slope_with_log_volume_eV": 3.28, "log_moment_slope_with_log_volume": 0.01, "hydrostatic_bulk_modulus_GPa": 190}, "ground_state": {"method": "r²SCAN+U", "program": "dft", "energy_above_hull_meV_per_atom": 47, "band_gap_eV": 3.14, "magnetic_order": "antiferromagnetic"}, "notes_on_the_results": {"notes": ["With 2% less and more volume (steps of 0.02 in ln V), and the shape and atoms relaxed, in the same magnetic order, the pressure changes by +4.05 and −3.53 GPa, which is a bulk modulus of 190 GPa. Each 1% of volume changes a by 0.33%, b by 0.42% and c by 0.18%, and the angles too.", "The r²SCAN+U gap changes by −64 meV when squeezed and by +67 meV when stretched, so dE/d ln V is 3.26 eV and dE/dP is −17.2 meV per GPa.", "The least direct gap changes by −64 meV when squeezed and by +67 meV when stretched, so its dE/d ln V is 3.28 eV and its dE/dP is −17.3 meV per GPa.", "The integral of the spin density's size, which is 0.43 μB per atom, changes by −0.01% when squeezed and by +0.01% when stretched, so d ln m/d ln V is 0.01."]}, "run_times": {"this_property": ["r²SCAN+U relaxation in a fixed cell, 7 runs (28 atoms, 210 k-points, spin-polarised): from 70 s (4 steps) to 1.9 min (5 steps) on 16 vCPUs (AMD EPYC), summing to 10 min.", "r²SCAN+U single point with band energies, 3 runs (28 atoms, 210 k-points, spin-polarised): from 29 s to 39 s (both of those: bands at 90 k-points) on 16 vCPUs (AMD EPYC), summing to 1.7 min.", "Together these used 3.2 vCPU-hours."]}}